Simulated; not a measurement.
{"formula": "ZnCr2S4", "space_group": "Fd-3m", "property": "relaxed structure and ground state", "method": {"name": "RPBE", "program": "dft", "in_general": "The crystal is relaxed with density functional theory in a plane-wave PAW code, using RPBE, a GGA functional, with spin. DFT starts from a learned potential's guess (PET-MAD or PET-OMat) where that lies near the starting structure, and from the starting structure too where the guess goes far. A few collinear magnetic orders are tried wherever a moment survives, and the relaxation keeps the starting symmetry unless such an order lowers it. All this is at 0 K, for perfectly ordered crystals, without zero-point energy, spin–orbit coupling, a Hubbard U or long-range dispersion forces."}, "values": {"volume_Å3_per_atom": 18.56, "density_g_per_cm3": 3.8, "formation_energy_eV_per_atom": -0.735, "band_gap_eV": 1.09, "least_direct_gap_eV": 1.17, "magnetic_order": "antiferromagnetic", "net_spin_moment_μB_per_formula_unit": 0.0, "largest_atomic_spin_moment_μB": 2.69}, "structure": {"origin_choice": 2, "cell": {"a": 10.13}, "sites": [["Zn", "8a", 0.125, 0.125, 0.125], ["Cr", "16d", 0.5, 0.5, 0.5], ["S", "32e", 0.2605, 0.2605, 0.2605]], "relaxed_in": "RPBE", "starting_structure": "a measured one from the Crystallography Open Database", "before_relaxation": {"space_group": "Fd-3m", "origin_choice": 2, "cell": {"a": 9.974}, "sites": [["Zn", "8a", 0.125, 0.125, 0.125], ["Cr", "16d", 0.5, 0.5, 0.5], ["S", "32e", 0.2596, 0.2596, 0.2596]]}}, "measured": ["Measured at an unlisted temperature: a = 9.974 Å (Wittlinger et al., Physics and Chemistry of Minerals, 1997; COD 9006521). The relaxed volume is 4.8% larger. In the measured cell, the relaxed fractional coordinates put every atom within 0.02 Å of its measured place."], "notes_on_the_results": {"notes": ["Relaxed ZnCr₂S₄: space group Fd-3m, 14 atoms in the primitive cell, 18.56 Å³ per atom, 3.80 g/cm³", "Neighbours: Zn has 4 S at 2.38 Å [ZnS₄ tetrahedron]. Cr has 6 S at 2.43 Å [CrS₆ octahedron, angles 85 to 95°]. S has 1 Zn at 2.38 Å and 3 Cr at 2.43 Å. The shortest Cr–Cr distance is 3.58 Å.", "Formation energy: −0.735 eV per atom, from hcp Zn (space group P6_3/mmc), antiferromagnetic bcc Cr (space group Im-3m) and orthorhombic S₈ (space group Fddd).", "Magnetism: antiferromagnetic, with no net moment. Spins are opposed in 1/3 of the Cr–Cr pairs at 3.58 Å. The spins form (100) layers 2.5 Å apart, two up and two down. The moments within atomic spheres, whose radii are about 0.4 of each atom's shortest bond and so grow with it, are Cr ±2.69; S ±0.08 and ±0.02 μB.", "This is the lowest state found from seven collinear starts. On the structure relaxed from parallel spins, rougher runs with fewer k-points give the states these energies in meV per Cr, by the share of Cr–Cr pairs that are opposed: parallel, 0; this order (1/3 at 3.59 Å and 2/3 at 7.18 Å), +0.4; half at 3.59 Å and 2/3 at 7.18 Å, +7.0; 2/3 at 3.59 Å and 2/3 at 7.18 Å, +13.9. With each relaxed and with the full k-points, this state lies 2.7 meV per Cr below parallel spins. The list leaves out further states, from +18.0 up.", "This order strains the crystal by up to 0.3% and shifts atoms by up to 0.02 Å, which is averaged out in the structure above.", "Band gap (RPBE): 1.09 eV, indirect. The least direct gap is 1.17 eV. That is in the zone of the magnetic cell, which is twice as large as the crystal's primitive cell and folds its bands."]}, "run_times": {"this_calculation": ["RPBE single point, 9 runs: from 4 s (14 atoms, 4×4×4 k-mesh, light settings) to 20 s (28 atoms, 32 k-points, spin-polarised, light settings) on 4 vCPUs (AMD EPYC), summing to 87 s.", "RPBE single point (28 atoms, 108 k-points, spin-polarised): 11 s on 16 vCPUs (AMD EPYC).", "RPBE relaxation (14 atoms, 4×4×4 k-mesh, spin-polarised, 5 steps): 10 s on 4 vCPUs (AMD EPYC).", "RPBE relaxation (28 atoms, 36 k-points, spin-polarised, 5 steps): 19 s on 16 vCPUs (Intel Xeon).", "RPBE single point with band energies, 3 runs (28 atoms, 108 k-points, spin-polarised): from 27 s (bands at 11 k-points) to 89 s (bands at 30 k-points) on 16 vCPUs (Intel Xeon), summing to 2.9 min.", "Together these used 60 vCPU-minutes."]}}